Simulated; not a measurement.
{"film": "amorphous In–Ga–Zn oxide (In:Ga:Zn = 2:2:1)", "defect": "one added H", "series": "Added H atoms in amorphous In–Ga–Zn oxide (In:Ga:Zn = 2:2:1), from site to site", "method": "Plane-wave PAW DFT in our DFT code, at the one k-point (¼, ¼, ¼) and at the film's own fixed lattice. r²SCAN found the structures, with the middle of a smooth cutoff at 330 eV in the searches and then at 540 eV. HSE06, DD-PBE0 and HISS are single points at those structures, at 510 eV. DD-PBE0 has 1/ε∞ = 0.278 of exact exchange, by the film's calculated ε∞, and HISS is a double range-separated hybrid. An even number of electrons was relaxed without spin, and then tested for a lower magnetic state in r²SCAN, but in the hybrids only at saddles with a narrow gap. \"HSE06, relaxed\" is no single point, but has each structure converged again in HSE06. At each charge DFT relaxed starting structures about the site, and for a full shell that stayed there a learned potential proposed more. The lowest form at the site was taken, which needn't be the lowest in the cell. Where hops were searched, it then settled, step by step, into any lower minimum that it reaches with its electrons kept, either over less than 0.2 eV or, if that minimum is no hop away, by a way no higher than its lowest hop. Values are for the settled form unless they say otherwise. H was searched throughout one sphere, of radius 3.5 Å about an O, so its forms lie at different places. At +1 it's a hydroxyl. At −1 it was searched as H⁻ on metal, and separately as a hydroxyl beside two electrons that metals trap within 4.2 Å of the H, and a level takes the lower of those in each method unless it says otherwise. That second search mostly began by drawing two metals together as the O between them made way. It had no learned potential, hops or settling, so how fast its form arises is unknown, and charge 0 wasn't started from it. A hop moves an O or H by over 1.5 Å to another site, or changes what an H is bonded to. It keeps any trapped electrons at every minimum and saddle on its way, and in r²SCAN has a barrier back of at least 0.15 eV. Its barrier is r²SCAN's highest saddle over the start, with no zero-point energy or correction for images. Where it has several, those within 0.1 eV of that one were tested too, and some lower ones, as where its prefactor is large. Its rate adds the waiting time over any of them that lengthens the wait by a quarter or more in some method. An untested one may still be the slowest. A rate is along that one way, and counts no time in any minimum but the start. A hop's end may fall further. A single hop may be undone, so these aren't the activation energies of diffusion. Climbing-image nudged elastic bands (NEBs) ran towards the likeliest neighbouring minima. A saddle was sought at each hump, and any that converged was relaxed down both sides, until saddles, or NEBs with no hump, joined the two ends, or a few rounds had run. The lowest hops found are given, with each sort of end in turn. Rates are from harmonic transition-state theory with quantum modes and no thermal expansion, times Skodje and Truhlar's tunnelling factor for a parabolic barrier. A prefactor is one saddle's rate divided by exp(−barrier/kT), so it includes the zero-point energy, which the barrier leaves out. Every method's rate has r²SCAN's prefactor, in which any other mode within 15 cm⁻¹ of zero counts as 15. The modes are the whole cell's, at the lower cutoff. Structures and charges are r²SCAN's. In, Ga and Zn count as bonded to O within 2.65, 2.35 and 2.5 Å, and to H within 2.45, 2.2 and 2.25. A bond to O is broken or made if it passes that by 0.15 Å on both sides. Coordinates are in Å from the O, the vacant site, the H or the middle of two H.", "film's_making": "The film is modelled by 8 cubic, periodic and stoichiometric cells of 168 atoms, with no surface and no hydrogen of their own. A learned potential cooled each from a melt, at 10 K/ps from 1,900 to 700 K, at no pressure. r²SCAN relaxed the cells to zero pressure, though a cube keeps a shear stress of about 1 GPa, and aged them: it put a vacancy (neutral, and +2) or a proton at each O, or a hydride beside each metal atom, relaxed, undid that and relaxed again, and kept any form that was over 0.04 eV lower with no O–O or metal–metal bond. A wider search can still find lower ones. A sputtered or ALD film isn't made so, and its structure may differ.", "known_errors": "At 34 sites r²SCAN's search was repeated with twice the effort and another seed. Of their 50 lowest barriers, 37 stayed within 0.05 eV. The rest moved by a median of 24%, and three several-fold, mostly as the defect began in another form. At the full cutoff and with opposite finite differences, 12 hops' r²SCAN prefactors moved by 0.08 of a decade (root mean square; 20%), but the harmonic approximation itself wasn't tested. Converged again in cells eight times as large, in r²SCAN at the lower cutoff, 61 barriers moved by 0.10 eV (root mean square; 12% of their mean), and most where the defect rearranges the film widely. Nine more had saddles whose filled level lay over r²SCAN's conduction edge or within 0.3 eV of it, and at least four of those ionised. Even with their electrons kept at the defect, the nine fell by 25% on average (17% in HSE06 at those structures), and two by over 75%. At the same structures, 31 r²SCAN barriers differed in VASP by 0.05 eV (root mean square; 6%). Against the RPA at the same structures, 36 barriers of defects with H were on average 12% lower in r²SCAN, and 7 to 8% in HSE06 and DD-PBE0, while HISS's scattered by 12%. For 24 of bare vacancies, the root mean square difference was 5% in HSE06 and DD-PBE0, 10% in r²SCAN and 14% in HISS. ", "lab_check": "We found no measurement of single hops in a film, or of H⁻'s, so only H⁺'s long-range diffusion was tested. For H⁺ in crystalline In₂O₃, HSE06's diffusivity at 450 °C was 6 times the measured one, within our bar of 30 times, but its activation energy was 44% (0.21 eV) too high, which misses our bar of 25%. In amorphous InGaZnO₄, HSE06's diffusivity (a geometric mean of eight cells) was off from four measured ones by a factor of 12 (from the logarithms' root mean square), within the bar of 30, being about 12 times too low at 100 °C and 19 times too high at 400. Its activation energy was 54% (0.44 eV) over the slope through those four, which misses the bar of 25%, and the other methods' were 46 to 68% over. The search was widened after the first comparison, in which HSE06 had a factor of 14 and 61%. The four are from one study, by way of a later paper's figure, of films rich in H whose ratio we took to be 1:1:1, and don't lie on one line: deuterium's slope up to 200 °C is 0.89 eV, and H's from 300 °C is 1.29. In crystalline ZnO, where we set no bar as measured slopes disagree, HSE06's diffusivity at 300 °C was about 85 times two measured ones, which traps may lower. Models of films' anneals and transistors' drift that were built on like calculations have missed their tests against measurements.", "cell": {"atoms": "In28 Ga28 Zn14 O98", "side_Å": 12.82, "film's_density_g/cm³": 5.88}, "site": "cell 5, site 118, an O that was chosen at random, apart from its cell's others", "charges": [{"charge": "+1", "start": {"hydrogen_is": "a hydroxyl", "hydrogen": [{"nearest_O_Å": 0.973, "next_O_Å": 2.33, "between_those_O_Å": 3.09, "nearest_O's_metals": "Ga at 2.08 Å (5 O), In at 2.23 Å (6 O), In at 2.33 Å (5 O)", "Bader_charge_e": 0.62}]}, "search": "14 relaxations at neighbouring places, 34 NEBs and 40 saddles, after pooling with another search in this cell", "hops": [{"hop": "the proton moves to another O", "saddles_on_the_way": 1, "H_moves_Å": [1.01], "film's_change": {"furthest_move": "O by 0.44 Å", "bonds_made": "1 Ga–O"}, "saddle": {"its_unstable_mode_moves_most": "H", "hydrogen": [{"nearest_O_Å": 1.226, "next_O_Å": 1.25, "between_those_O_Å": 2.45, "nearest_O's_metals": "Ga at 1.97 Å (5 O), In at 2.25 Å (6 O), In at 2.28 Å (5 O)", "Bader_charge_e": 0.62}], "atoms_within_3.5_Å_of_the_moving_H_xyz": "H 0.00 0.00 0.00; O 0.27 -1.20 0.04; O -0.34 1.13 -0.42; Ga 0.09 0.38 -2.21; O -1.34 0.64 2.13; Ga -1.24 2.14 0.89; O 1.87 0.63 -1.82; Ga -1.06 -2.29 -0.93; O 2.01 1.39 1.24; O -1.21 -1.03 -2.34; Ga 2.31 1.80 -0.50; In -0.13 -2.14 2.07; In 1.99 -2.55 -0.50; O -1.66 -2.85 0.77; O 1.33 -1.02 2.97; Zn 2.79 -0.25 1.95", "imaginary_wavenumber_cm⁻¹": 1064}, "end": {"hydrogen_is": "a hydroxyl", "hydrogen": [{"nearest_O_Å": 0.988, "next_O_Å": 1.86, "between_those_O_Å": 2.71, "nearest_O's_metals": "Ga at 1.92 Å (5 O), Ga at 2.09 Å (5 O)", "Bader_charge_e": 0.63}]}, "end_over_the_start_eV": {"r²SCAN": 0.26, "HSE06": 0.26, "DD-PBE0": 0.27, "HISS": 0.35, "HSE06, relaxed": 0.26}, "barrier_eV": {"r²SCAN": 0.52, "HSE06": 0.58, "DD-PBE0": 0.62, "HISS": 0.76, "HSE06, relaxed": 0.58}, "barrier's_range_across_methods": {"eV": 0.24, "percent_of_their_mean": 40}, "zero-point_change_eV": -0.14, "rates": {"100 °C": {"prefactor_THz": 1400.0, "log10_of_the_rate_per_second": {"r²SCAN": 8.1, "HSE06": 7.3, "DD-PBE0": 6.8, "HISS": 4.8, "HSE06, relaxed": 7.4}, "range_in_decades": 3.3, "H's_rate_over_D's": 4.8}, "250 °C": {"prefactor_THz": 320.0, "log10_of_the_rate_per_second": {"r²SCAN": 9.5, "HSE06": 8.9, "DD-PBE0": 8.6, "HISS": 7.1, "HSE06, relaxed": 9.0}, "range_in_decades": 2.3, "H's_rate_over_D's": 3.1}, "400 °C": {"prefactor_THz": 150.0, "log10_of_the_rate_per_second": {"r²SCAN": 10.3, "HSE06": 9.8, "DD-PBE0": 9.6, "HISS": 8.5, "HSE06, relaxed": 9.9}, "range_in_decades": 1.8, "H's_rate_over_D's": 2.5}}}, {"hop": "the proton moves to another O", "saddles_on_the_way": 1, "H_moves_Å": [2.05], "film's_change": {"furthest_move": "Zn by 0.81 Å", "move_over_0.5_Å": "1 Zn and 1 O", "bonds_broken": "1 In–O and 1 Zn–O", "bonds_made": "2 Ga–O and 1 Zn–O"}, "saddle": {"its_unstable_mode_moves_most": "H", "hydrogen": [{"nearest_O_Å": 1.097, "next_O_Å": 1.41, "between_those_O_Å": 2.45, "nearest_O's_metals": "Ga at 1.92 Å (4 O), Ga at 1.96 Å (4 O), Zn at 2.03 Å (4 O)", "Bader_charge_e": 0.62}], "atoms_within_3.5_Å_of_the_moving_H_xyz": "H 0.00 0.00 0.00; O 0.34 0.75 -0.72; O -0.90 -0.92 0.56; Ga -1.58 0.82 -1.07; O 1.98 -0.91 1.08; Ga 0.92 2.24 0.35; In 0.68 -2.38 0.23; Zn 1.87 -0.05 -1.80; O -1.80 2.09 0.26; O 0.58 1.78 2.06; O 1.43 -1.96 -1.78; Zn 1.45 0.12 2.67; Ga -2.34 -2.00 -0.26; O -2.59 -0.67 -1.60", "imaginary_wavenumber_cm⁻¹": 260}, "end": {"hydrogen_is": "a hydroxyl", "hydrogen": [{"nearest_O_Å": 0.998, "next_O_Å": 1.78, "between_those_O_Å": 2.74, "nearest_O's_metals": "Ga at 1.93 Å (4 O), Ga at 2.03 Å (5 O), Zn at 2.05 Å (4 O)", "Bader_charge_e": 0.62}]}, "end_over_the_start_eV": {"r²SCAN": 0.65, "HSE06": 0.65, "DD-PBE0": 0.66, "HISS": 0.74, "HSE06, relaxed": 0.65}, "barrier_eV": {"r²SCAN": 0.83, "HSE06": 0.82, "DD-PBE0": 0.84, "HISS": 0.92, "HSE06, relaxed": 0.82}, "barrier's_range_across_methods": {"eV": 0.1, "percent_of_their_mean": 12}, "zero-point_change_eV": -0.08, "rates": {"100 °C": {"prefactor_THz": 82.0, "log10_of_the_rate_per_second": {"r²SCAN": 2.7, "HSE06": 2.8, "DD-PBE0": 2.6, "HISS": 1.5, "HSE06, relaxed": 2.9}, "range_in_decades": 1.3, "H's_rate_over_D's": 2.1}, "250 °C": {"prefactor_THz": 42.0, "log10_of_the_rate_per_second": {"r²SCAN": 5.6, "HSE06": 5.7, "DD-PBE0": 5.6, "HISS": 4.8, "HSE06, relaxed": 5.7}, "range_in_decades": 0.9, "H's_rate_over_D's": 1.8}, "400 °C": {"prefactor_THz": 28.0, "log10_of_the_rate_per_second": {"r²SCAN": 7.2, "HSE06": 7.3, "DD-PBE0": 7.2, "HISS": 6.6, "HSE06, relaxed": 7.3}, "range_in_decades": 0.7, "H's_rate_over_D's": 1.6}}}, {"hop": "the proton moves to another O", "saddles_on_the_way": 1, "H_moves_Å": [1.62], "film's_change": {"furthest_move": "Zn by 0.83 Å", "move_over_0.5_Å": "1 Zn, 1 O and 1 In", "bonds_broken": "1 In–O and 1 Zn–O", "bonds_made": "1 In–O, 2 Ga–O and 1 Zn–O"}, "saddle": {"its_unstable_mode_moves_most": "H", "hydrogen": [{"nearest_O_Å": 1.234, "next_O_Å": 1.34, "between_those_O_Å": 2.56, "nearest_O's_metals": "Ga at 1.89 Å (4 O), Zn at 2.05 Å (5 O), Ga at 2.06 Å (5 O)", "Bader_charge_e": 0.61}], "atoms_within_3.5_Å_of_the_moving_H_xyz": "H 0.00 0.00 0.00; O 0.66 0.93 0.47; O -0.49 -1.06 -0.65; Zn 1.95 -0.36 1.39; Ga 1.37 1.68 -1.12; O -1.48 1.59 -1.12; Ga -0.94 0.24 -2.31; O 0.41 -1.16 2.33; O 0.88 0.57 -2.47; O 2.46 -1.35 -0.23; O -2.33 0.53 1.52; In -1.07 -2.26 1.48; In 1.04 -2.65 -1.11; Ga 0.65 2.35 1.96; Ga -2.32 2.13 0.39", "imaginary_wavenumber_cm⁻¹": 1333}, "end": {"hydrogen_is": "a hydroxyl", "hydrogen": [{"nearest_O_Å": 0.983, "next_O_Å": 1.92, "between_those_O_Å": 2.68, "nearest_O's_metals": "Ga at 1.94 Å (4 O), Ga at 2.03 Å (5 O), Zn at 2.11 Å (4 O)", "Bader_charge_e": 0.62}]}, "end_over_the_start_eV": {"r²SCAN": 0.11, "HSE06": 0.11, "DD-PBE0": 0.12, "HISS": 0.19, "HSE06, relaxed": 0.1}, "barrier_eV": {"r²SCAN": 0.92, "HSE06": 1.04, "DD-PBE0": 1.08, "HISS": 1.26, "HSE06, relaxed": 1.03}, "barrier's_range_across_methods": {"eV": 0.34, "percent_of_their_mean": 32}, "zero-point_change_eV": -0.17, "rates": {"100 °C": {"prefactor_THz": 29000.0, "log10_of_the_rate_per_second": {"r²SCAN": 4.1, "HSE06": 2.5, "DD-PBE0": 1.9, "HISS": -0.5, "HSE06, relaxed": 2.5}, "range_in_decades": 4.6, "H's_rate_over_D's": 8.6}, "250 °C": {"prefactor_THz": 3600.0, "log10_of_the_rate_per_second": {"r²SCAN": 6.7, "HSE06": 5.6, "DD-PBE0": 5.2, "HISS": 3.5, "HSE06, relaxed": 5.6}, "range_in_decades": 3.3, "H's_rate_over_D's": 3.7}, "400 °C": {"prefactor_THz": 1500.0, "log10_of_the_rate_per_second": {"r²SCAN": 8.3, "HSE06": 7.4, "DD-PBE0": 7.1, "HISS": 5.8, "HSE06, relaxed": 7.4}, "range_in_decades": 2.6, "H's_rate_over_D's": 2.7}}, "notes": ["Its prefactor is unusually large, as the modes are much softer at the saddle. The harmonic rate may be too high."]}]}, {"charge": "−1", "start": {"hydrogen_is": "H on metal", "hydrogen": [{"nearest_O_Å": 2.324, "its_metals": "Ga at 1.63 Å (4 O), In at 1.91 Å (5 O)", "Bader_charge_e": -0.46}]}, "search": "43 relaxations at neighbouring places, 18 NEBs and 20 saddles", "ionising": "It can give electrons to the conduction band, as it becomes a hydroxyl. In r²SCAN the lowest such way found has its top 1.12 eV over the start. That is only an upper bound, and has no rate, since the band lies well over its true edge at this k-point.", "hops": [{"hop": "H moves among the metals", "saddles_on_the_way": 1, "H_moves_Å": [2.03], "film's_change": {"furthest_move": "O by 1.42 Å", "move_over_0.5_Å": "4 O and 1 Zn", "bonds_broken": "1 Ga–O and 1 Zn–O", "bonds_made": "1 In–O, 2 Ga–O and 1 Zn–O"}, "saddle": {"its_unstable_mode_moves_most": "O", "hydrogen": [{"nearest_O_Å": 2.301, "its_metals": "Ga at 1.70 Å (4 O), In at 2.05 Å (5 O), In at 2.41 Å (5 O)", "Bader_charge_e": -0.46}], "moving_O's_metals": "Ga at 1.86 Å (5 O), Ga at 1.88 Å (5 O), In at 2.03 Å (5 O)", "atoms_within_3.5_Å_of_the_moving_O_xyz": "O 0.00 0.00 0.00; Ga -0.43 -0.64 -1.69; Ga 0.10 -1.57 1.02; In 0.02 2.03 -0.06; H 1.87 0.90 1.00; O -0.37 -2.39 -0.63; O -0.11 1.30 -2.22; O -0.81 -0.72 2.55; Ga 2.79 -0.17 0.06; O 1.97 -1.42 1.41; O -2.27 -0.81 -1.83; O -0.28 2.53 1.98; O 0.57 -1.18 -3.10; Ga -2.26 -2.45 -0.86", "imaginary_wavenumber_cm⁻¹": 114}, "end": {"hydrogen_is": "H on metal", "hydrogen": [{"nearest_O_Å": 2.202, "its_metals": "In at 1.78 Å (5 O), Ga at 1.96 Å (5 O)", "Bader_charge_e": -0.43}]}, "end_over_the_start_eV": {"r²SCAN": 0.22, "HSE06": 0.08, "DD-PBE0": 0.07, "HISS": 0.04, "HSE06, relaxed": 0.08}, "barrier_eV": {"r²SCAN": 0.43, "HSE06": 0.36, "DD-PBE0": 0.36, "HISS": 0.35, "HSE06, relaxed": 0.35}, "barrier's_range_across_methods": {"eV": 0.08, "percent_of_their_mean": 21}, "zero-point_change_eV": 0.01, "rates": {"100 °C": {"prefactor_THz": 0.72, "log10_of_the_rate_per_second": {"r²SCAN": 6.1, "HSE06": 7.0, "DD-PBE0": 7.0, "HISS": 7.1, "HSE06, relaxed": 7.1}, "range_in_decades": 1.0, "H's_rate_over_D's": 1.1}, "250 °C": {"prefactor_THz": 0.75, "log10_of_the_rate_per_second": {"r²SCAN": 7.7, "HSE06": 8.4, "DD-PBE0": 8.4, "HISS": 8.5, "HSE06, relaxed": 8.5}, "range_in_decades": 0.7, "H's_rate_over_D's": 1.1}, "400 °C": {"prefactor_THz": 0.75, "log10_of_the_rate_per_second": {"r²SCAN": 8.7, "HSE06": 9.2, "DD-PBE0": 9.2, "HISS": 9.2, "HSE06, relaxed": 9.2}, "range_in_decades": 0.6, "H's_rate_over_D's": 1.1}}}, {"hop": "H moves among the metals", "saddles_on_the_way": 1, "H_moves_Å": [2.41], "film's_change": {"furthest_move": "O by 1.46 Å", "move_over_0.5_Å": "2 O and 1 Zn", "bonds_broken": "1 Ga–O and 1 Zn–O", "bonds_made": "1 In–O, 1 Ga–O and 1 Zn–O"}, "saddle": {"its_unstable_mode_moves_most": "H", "hydrogen": [{"nearest_O_Å": 2.22, "its_metals": "Ga at 1.80 Å (5 O), In at 1.87 Å (5 O)", "Bader_charge_e": -0.45}], "atoms_within_3.5_Å_of_the_moving_H_xyz": "H 0.00 0.00 0.00; Ga 1.31 1.24 -0.04; In -1.62 0.19 -0.92; O 1.62 0.08 1.52; O 1.80 -0.30 -1.39; O -0.52 2.08 -1.04; O -2.04 0.84 1.17; Zn -0.29 1.16 2.22; Ga 1.31 -2.04 -0.90; O 0.25 -2.68 0.46; O -1.99 -1.83 -0.83; In 0.77 -1.75 2.25; O 0.69 2.60 1.52; O -0.67 -0.47 3.15", "imaginary_wavenumber_cm⁻¹": 86}, "end": {"hydrogen_is": "H on metal", "hydrogen": [{"nearest_O_Å": 2.302, "its_metals": "Ga at 1.57 Å (4 O), In at 2.05 Å (5 O)", "Bader_charge_e": -0.44}]}, "end_over_the_start_eV": {"r²SCAN": 0.22, "HSE06": 0.01, "DD-PBE0": -0.02, "HISS": -0.16}, "barrier_eV": {"r²SCAN": 0.64, "HSE06": 0.54, "DD-PBE0": 0.53, "HISS": 0.52, "HSE06, relaxed": 0.56}, "barrier's_range_across_methods": {"eV": 0.12, "percent_of_their_mean": 22}, "zero-point_change_eV": 0.0, "rates": {"100 °C": {"prefactor_THz": 2.5, "log10_of_the_rate_per_second": {"r²SCAN": 3.8, "HSE06": 5.2, "DD-PBE0": 5.3, "HISS": 5.4, "HSE06, relaxed": 4.8}, "range_in_decades": 1.6, "H's_rate_over_D's": 1.1}, "250 °C": {"prefactor_THz": 2.6, "log10_of_the_rate_per_second": {"r²SCAN": 6.3, "HSE06": 7.2, "DD-PBE0": 7.3, "HISS": 7.4, "HSE06, relaxed": 7.0}, "range_in_decades": 1.2, "H's_rate_over_D's": 1.1}, "400 °C": {"prefactor_THz": 2.6, "log10_of_the_rate_per_second": {"r²SCAN": 7.7, "HSE06": 8.4, "DD-PBE0": 8.5, "HISS": 8.6, "HSE06, relaxed": 8.2}, "range_in_decades": 0.9, "H's_rate_over_D's": 1.1}}, "notes": ["At the end, relaxing in HSE06 led to another structure, with a move of 1.4 Å, so that has no value."]}]}], "note_on_the_runs": "A run of rough relaxations has up to four, with the time of all and the steps of the longest.", "run_times": ["rough r²SCAN relaxations of a search, in our DFT code, 16 runs (169 atoms): 141 to 566 s each on 8 vCPUs (AMD EPYC).", "rough r²SCAN bands, with their saddles and descents, in our DFT code, 52 runs (169 atoms): 154 to 2,257 s each on 8 vCPUs (AMD EPYC, Intel Xeon).", "a rough r²SCAN saddle and its descents, in our DFT code (169 atoms): 456 s on 4 vCPUs (AMD EPYC 9755).", "r²SCAN saddle search and single point, in our DFT code, 6 runs (169 atoms): 317 to 436 s each on 8 vCPUs (AMD EPYC, AMD EPYC 9755).", "single points in HSE06, DD-PBE0, HISS, with the search for lower states, in our DFT code, 2 runs (169 atoms): 43 to 54 s each on one H100.", "HSE06 saddle search and single point, in our DFT code (169 atoms): 30 s on one H100.", "r²SCAN relaxation and single point, in our DFT code, 5 runs (169 atoms): 210 to 356 s each on 8 vCPUs (AMD EPYC, AMD EPYC 9755).", "HSE06 relaxation and single point, in our DFT code (169 atoms): 33 s on one H100.", "the whole cell's rough r²SCAN force constants, by finite differences, in our DFT code, 6 runs (169 atoms): 162 to 227 s each on one H200.", "the whole cell's rough r²SCAN force constants, by finite differences, in our DFT code (169 atoms): 187 s on one H100.", "single points in HSE06, DD-PBE0, HISS, with the search for lower states, in our DFT code, 8 runs (169 atoms): 37 to 57 s each on one H200.", "HSE06 saddle search and single point, in our DFT code, 4 runs (169 atoms): 28 to 37 s each on one H200.", "HSE06 relaxation and single point, in our DFT code, 4 runs (169 atoms): 20 to 28 s each on one H200."]}